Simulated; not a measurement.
{"formula": "SrRuO3", "space_group": "Pm-3m", "property": "surface energy and work function", "of": {"face": "(2 1 0)", "terminations": ["O (out of RuO2), with SrO at 0.88 Å beneath it as cut", "RuO (out of RuO2), with SrO at 0.88 Å beneath it as cut"]}, "method": {"name": "r²SCAN on a slab", "program": "dft", "known_error": "In our r²SCAN tests on four faces of Fe and Ni, work functions were 0.25 to 1.0 eV too low, and Fe's mean surface energy matched measurement; other magnets' are untested."}, "notes": ["Those differ slightly, which adds to the error of any difference between the runs, and can by itself fail a check.", "The surface stress is rough: in our test on one face of a metal, it went from 0.8 to 1.9 N/m with the mesh and the thickness.", "The moments are sizes, for each element's outermost atoms, however deep those lie. Each is within a sphere whose radius is about 0.4 of its atom's shortest bond, so a change in that bond at the face changes the value by that alone.", "The cut shares one plane's atoms unevenly between the two sides, and a face that ends in a whole plane can have very different values.", "The cut breaks 28.8 Sr–O (2.78 Å) and 8.7 Ru–O (1.97 Å) bonds per nm², for the two new faces together.", "The slab's two sides differ, so its energy and stress are their means, and any pair of numbers is in the order of the terminations.", "The slab is bare and stoichiometric. A learned potential (PET-OMat) chose its cut and starting positions, from which r²SCAN relaxed it, with its middle held. A reconstruction may have been missed, and no other thickness was tried.", "The remaining notes are on the crystal's structure and ground state.", "A real form can lie above another if it is made at high pressure or temperature. DFT can also misrank two forms, as r²SCAN puts rutile above anatase, and hcp Co above bcc.", "Without a U, r²SCAN can turn an insulating oxide or halide with moments into a metal.", "r²SCAN can give a metal moments that are too large, or that the real one lacks, and can choose the wrong order."], "caution": "Some of these results are doubtful; see the notes after them.", "structure": {"cell": {"a": 3.938}, "sites": [["Sr", "1a", 0, 0, 0], ["Ru", "1b", 0.5, 0.5, 0.5], ["O", "3c", 0, 0.5, 0.5]], "relaxed_in": "r²SCAN", "starting_structure": "a calculated one from the Materials Project", "slab": {"atoms": 30, "thickness_A": 10.6, "surface_cell": {"a": 3.94, "b": 8.81, "gamma": 90.0}}}, "values": {"mean_surface_energy_J_per_m2": 1.26, "work_function_eV": [4.92, 4.07], "mean_tensile_surface_stress_averaged_over_directions_N_per_m": 0.3, "outer_atoms_move_out_from_slab_middle_A": [{"O": -0.19}, {"Ru": -0.41, "O": -0.4}], "moment_within_spheres_of_topmost_atoms_μB": [{"Ru": 1.31}, {"Ru": 1.16}], "their_moment_within_spheres_in_the_crystal_μB": [{"Ru": 1.17}, {"Ru": 1.17}]}, "measured": ["Measured on SrRuO3 (perovskite, Pnma): work function 5.2 eV.", "Measured on SrRuO3 (Pnma): work function 4.95 eV."], "ground_state": {"method": "r²SCAN", "program": "dft", "energy_above_hull_meV_per_atom": 26, "magnetic_order": "ferromagnetic"}, "notes_on_the_results": {"notes": ["The slab was started in the crystal's magnetic order, and no other was tried, but the spins of some Ru atoms near a face turned over.", "Another cut of this face gives 1.33 J/m², as the mean of its two sides.", "Another cut of this face gives 1.37 J/m².", "The remaining notes are on the crystal's structure and ground state.", "The crystal lies 26 meV per atom above another structure of this formula, one from the Materials Project in space group Pnma.", "The ground state leaves out spin–orbit coupling, which is strong on Ru, and can change or remove the moments, and with them the order and any gap."]}, "run_times": {"this_property": ["The learned potential PET-OMat, first guess at the structure, which DFT may not use (5 atoms): 8 s on 4 vCPUs (AMD EPYC).", "The learned potential PET-OMat, screening and relaxations of candidate slabs, 3 runs (at most 96 atoms): from 63 s (1 face) to 4.1 min (7 faces) on 16 vCPUs (AMD EPYC), summing to 7.7 min.", "r²SCAN relaxation in a fixed cell, 3 runs (spin-polarised, cell with vacuum): from 25 s (15 atoms, 100 k-points, 7 steps) to 6.0 min (80 atoms, 21 k-points, 7 steps) on 16 vCPUs (AMD EPYC), summing to 9.4 min.", "r²SCAN single point, 8 runs (spin-polarised): from 19 s (15 atoms, 196 k-points, cell with vacuum) to 8.8 min (80 atoms, 40 k-points, cell with vacuum) on 16 vCPUs (AMD EPYC), summing to 25 min.", "r²SCAN single point, 3 runs (5 atoms, spin-polarised): from 27 s (3,332 k-points) to 1.7 min (5,000 k-points) on 4 vCPUs (AMD EPYC), summing to 3.4 min.", "r²SCAN relaxation in a fixed cell, 3 runs (spin-polarised, cell with vacuum): from 16 min (40 atoms, 49 k-points, 9 steps) to 27 min (30 atoms, 50 k-points, 6 steps) on 16 vCPUs (AMD EPYC), summing to 62 min.", "Together these used 28 vCPU-hours.", "These runs were for 6 cuts of its faces together."]}}